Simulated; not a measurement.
{"formula": "Sr3SnO", "space_group": "Pm-3m", "property": "core-level binding energy in X-ray photoemission", "of": {"line": "O 1s"}, "method": {"name": "HSE06 without the valence electrons' spin–orbit coupling, with a core electron taken out of one atom in a supercell of 40 atoms, and the valence electrons relaxed (ΔSCF)", "program": "The DFT code for the core holes in HSE06, with its own PAW data, and the DFT code for the rest", "known_error": "In our tests without moments, this calculation in HSE06 missed 25 measured lines of B to Ti by 0.45 eV on average, mostly on the low side. None of those tests took the electron out of a crystal that is treated as having no gap, as is done here."}, "notes": ["The energies are the calculation's own, with no measured line to set their scale. In the supercell, the DFT code's search for a lower state of the electrons was off. Satellites, vibrations and surfaces are left out."], "caution": "The crystal's structure or ground state is in some doubt; see the notes after the results.", "values": {"binding_energy_from_the_fermi_level_eV": 529.3, "counted_from": "the Fermi level"}, "structure": {"cell": {"a": 5.121}, "sites": [["Sr", "3c", 0, 0.5, 0.5], ["Sn", "1a", 0, 0, 0], ["O", "1b", 0.5, 0.5, 0.5]], "relaxed_in": "r²SCAN+rVV10", "starting_structure": "a calculated one from the Materials Project"}, "ground_state": {"method": "r²SCAN+rVV10", "program": "dft", "energy_above_hull_meV_per_atom": 0, "magnetic_order": "none"}, "notes_on_the_results": {"notes": ["The same calculation in plain r²SCAN gives 530.15 eV. Part of that difference is the core's own, and alike in all of the element's crystals.", "In rigid bands the hole's electron would lie 0.39 eV above the Fermi level on average, so it was taken out of the supercell. The charged supercell's potential is aligned by the far atoms, with no other correction for its images. The crystal may not screen that charge fully, which would leave the energy a little too low. We haven't tested the supercell's size in HSE06. In HSE06 its levels on this calculation's k-points leave a gap of 0.2 eV. The Fermi level's place within it is set by the smearing, so an energy that is counted from it is uncertain by up to that much.", "With the hole, the DFT code held the valence electrons' net moment at zero.", "The remaining notes are on the crystal's structure and ground state.", "The ground state's bands, in r²SCAN+rVV10, touch or overlap only slightly, and that functional can close a real gap."]}, "run_times": {"this_property": ["HSE06 single point (5 atoms, 6×6×6 k-mesh): 16 s on 16 vCPUs (AMD EPYC).", "r²SCAN+rVV10 single point (5 atoms, 6×6×6 k-mesh): 7 s on 4 vCPUs (AMD EPYC).", "r²SCAN single point (5 atoms, 6×6×6 k-mesh): 7 s on 4 vCPUs (AMD EPYC).", "HSE06 ΔSCF core-level binding energy from a ground state and a spin-polarised core-hole run (40 atoms, 3×3×3 k-mesh): 6.8 min on 16 vCPUs (Intel Xeon).", "r²SCAN ΔSCF core-level binding energy from a ground state and a spin-polarised core-hole run (40 atoms, 3×3×3 k-mesh): 36 s on 16 vCPUs (Intel Xeon).", "Together these used 2.1 vCPU-hours."]}}